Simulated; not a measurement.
{"series": "The Al adatom on CuAl2 (θ phase)", "what_changes": "the face", "about": "These values are gathered from the members' own records, and the series may have further members that aren't given here. A pair of members is compared in the methods that have both. The methods disagree on it if two put it in opposite orders, each by more than any stated margin, and it's otherwise too close to tell if one is within that margin. Signs are counted likewise. A percentage is null where the mean size is within the margin. Agreement between methods doesn't show that they're right.", "quantities": [{"quantity": "its migration barrier in the easiest direction, in eV", "methods_and_checks": ["Plane-wave DFT, on the structures of each member's meta-GGA, which began from a learned potential's search. PBEsol and RPBE are single points. A migration barrier is the highest saddle of the lowest route found on which the defect advances without end, over the lowest form that has the same atoms, which needn't lie on that route. The faces are bare and relaxed, and are ideal cuts unless a note says otherwise. A plane's energy here is the mean of an ideal cut's two sides, so a single face of another plane can be lower. This method missed its lab check. The main method differed from 11 measured barriers of a metal's own adatom, on faces of Al, Cu, Ir, Rh and W, by 22% on average (9 too high), and gave no value for 1 more. Our limit for passing is 20%. Vacancies, formation energies and compounds' faces are unchecked."], "members": [{"member": "(001)", "note": "Its cell has 96 sites. From the route's own lowest form its barrier is 0.06 eV in r²SCAN.", "r²SCAN": 0.37, "PBEsol": 0.5, "RPBE": 0.37}, {"member": "(101)", "note": "Its cell has 96 sites. Its face's top atoms have shifted, to a form that DFT puts under the ideal cut. In r²SCAN the Al vacancy on (101) forms for under 0.15 eV, so in equilibrium this face wouldn't stay in this form.", "r²SCAN": 0.69, "PBEsol": 0.62, "RPBE": 0.57}, {"member": "(110)", "note": "Its cell has 98 sites. Its face's top atoms have shifted, to a form that DFT puts under the ideal cut.", "r²SCAN": 0.44, "PBEsol": 0.53, "RPBE": 0.29}, {"member": "(211)", "note": "Its cell has 92 sites. In r²SCAN the Al adatom on (211) forms for under 0.15 eV, so in equilibrium this face wouldn't stay as it was cut. In r²SCAN the Cu adatom on (211) forms for under 0.15 eV, so in equilibrium this face wouldn't stay as it was cut.", "r²SCAN": 0.78, "PBEsol": 0.73, "RPBE": 0.68}], "agreement": {"margin": 0.05, "all methods": {"on_each_member's_sign": {"agree": 4, "disagree": 0}, "on_each_pair's_order": {"agree": 5, "disagree": 1}}, "PBEsol against r²SCAN": {"on_each_member's_sign": {"agree": 4, "disagree": 0}, "on_each_pair's_order": {"agree": 5, "disagree": 0, "too_close_to_tell": 1}, "mean_difference": 0.025, "mean_absolute_difference_as_percent_of_the_mean_size": 14.9, "mean_absolute_difference_in_changes_between_members_as_percent_of_their_mean_size": 50.0}, "RPBE against r²SCAN": {"on_each_member's_sign": {"agree": 4, "disagree": 0}, "on_each_pair's_order": {"agree": 5, "disagree": 1}, "mean_difference": -0.0925, "mean_absolute_difference_as_percent_of_the_mean_size": 16.2, "mean_absolute_difference_in_changes_between_members_as_percent_of_their_mean_size": 31.8}}}, {"quantity": "its activation energy in the easiest direction, with its effective formation from the bulk at the exact composition, in eV", "methods_and_checks": ["Plane-wave DFT, on the structures of each member's meta-GGA, which began from a learned potential's search. PBEsol and RPBE are single points. A migration barrier is the highest saddle of the lowest route found on which the defect advances without end, over the lowest form that has the same atoms, which needn't lie on that route. The faces are bare and relaxed, and are ideal cuts unless a note says otherwise. A plane's energy here is the mean of an ideal cut's two sides, so a single face of another plane can be lower. This method missed its lab check. The main method differed from 11 measured barriers of a metal's own adatom, on faces of Al, Cu, Ir, Rh and W, by 22% on average (9 too high), and gave no value for 1 more. Our limit for passing is 20%. Vacancies, formation energies and compounds' faces are unchecked."], "members": [{"member": "(001)", "note": "Its cell has 96 sites. From the route's own lowest form its barrier is 0.06 eV in r²SCAN.", "r²SCAN": 0.94, "PBEsol": 1.03, "RPBE": 0.79}, {"member": "(101)", "note": "Its cell has 96 sites. Its face's top atoms have shifted, to a form that DFT puts under the ideal cut. In r²SCAN the Al vacancy on (101) forms for under 0.15 eV, so in equilibrium this face wouldn't stay in this form.", "r²SCAN": 1.31, "PBEsol": 1.2, "RPBE": 1.1}, {"member": "(110)", "note": "Its cell has 98 sites. Its face's top atoms have shifted, to a form that DFT puts under the ideal cut.", "r²SCAN": 0.87, "PBEsol": 0.9, "RPBE": 0.62}, {"member": "(211)", "note": "Its cell has 92 sites. In r²SCAN the Al adatom on (211) forms for under 0.15 eV, so in equilibrium this face wouldn't stay as it was cut. In r²SCAN the Cu adatom on (211) forms for under 0.15 eV, so in equilibrium this face wouldn't stay as it was cut.", "PBEsol": 0.9, "RPBE": 0.86}], "agreement": {"margin": 0.05, "all methods": {"on_each_member's_sign": {"agree": 4, "disagree": 0}, "on_each_pair's_order": {"agree": 4, "disagree": 1, "too_close_to_tell": 1}}, "RPBE against PBEsol": {"on_each_member's_sign": {"agree": 4, "disagree": 0}, "on_each_pair's_order": {"agree": 4, "disagree": 1, "too_close_to_tell": 1}, "mean_difference": -0.165, "mean_absolute_difference_as_percent_of_the_mean_size": 16.4, "mean_absolute_difference_in_changes_between_members_as_percent_of_their_mean_size": 83.5}, "r²SCAN against PBEsol": {"on_each_member's_sign": {"agree": 3, "disagree": 0}, "on_each_pair's_order": {"agree": 3, "disagree": 0}, "mean_difference": -0.00333, "mean_absolute_difference_as_percent_of_the_mean_size": 7.3, "mean_absolute_difference_in_changes_between_members_as_percent_of_their_mean_size": 66.7}}}]}